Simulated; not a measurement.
{"formula": "SrPd4As6", "space_group": "C2/c", "property": "electric field gradients and quadrupole couplings", "method": {"name": "r²SCAN", "program": "dft", "known_error": "In our tests on 74 crystals, 83 quadrupole couplings of various elements lay typically 10% from the measured ones, and within 25% four times in five, though small ones can be far off."}, "notes": ["The gradients are for atoms at rest. Vzz is the tensor's principal value of largest size. A coupling is the size of eQVzz/h, for the isotope's tabulated quadrupole moment Q (Stone, IAEA, INDC(NDS)-0833, 2021). A site's number counts its element's sites in the structure's order."], "caution": "Some of these results are doubtful; see the notes after them.", "values": {"sites": {"Sr": {"Vzz_1e21_V_per_m2": -3.56, "asymmetry": 0.58, "isotope": "87Sr", "quadrupole_coupling_size_MHz": 26.3, "highest_NQR_line_MHz": 4.26}, "Pd1": {"Vzz_1e21_V_per_m2": null}, "Pd2": {"Vzz_1e21_V_per_m2": null}, "Pd3": {"Vzz_1e21_V_per_m2": null}, "As1": {"Vzz_1e21_V_per_m2": 10.6, "asymmetry": 0.54, "Vzz_axis": "at 12° to its shortest bond (to As)", "isotope": "75As", "quadrupole_coupling_size_MHz": 79.6, "highest_NQR_line_MHz": 41.7}, "As2": {"Vzz_1e21_V_per_m2": 9.88, "asymmetry": 0.44, "Vzz_axis": "at 13° to its shortest bond (to As)", "isotope": "75As", "quadrupole_coupling_size_MHz": 74.3, "highest_NQR_line_MHz": 38.3}, "As3": {"Vzz_1e21_V_per_m2": 9.49, "asymmetry": 0.21, "Vzz_axis": "at 13° to its shortest bond (to As)", "isotope": "75As", "quadrupole_coupling_size_MHz": 71.4, "highest_NQR_line_MHz": 36.0}}}, "structure": {"cell": {"a": 8.664, "b": 8.393, "c": 11.989, "beta": 90.9}, "sites": [["Sr", "4e", 0, 0.1225, 0.25], ["Pd", "4a", 0, 0, 0], ["Pd", "4b", 0, 0.5, 0], ["Pd", "8f", 0.2055, 0.2012, 0.7506], ["As", "8f", 0.1171, 0.4766, 0.6923], ["As", "8f", 0.1299, 0.2457, 0.9474], ["As", "8f", 0.2494, 0.3725, 0.4447]], "relaxed_in": "r²SCAN", "starting_structure": "a guess, made by putting other elements into another crystal's structure, and relaxing or resizing it with learned potentials"}, "ground_state": {"method": "r²SCAN", "program": "dft", "energy_above_hull_meV_per_atom": 0, "magnetic_order": "none"}, "notes_on_the_results": {"notes": ["In 10²¹ V/m², Vzz comes out as +13.3 (asymmetry 0.45) at Pd1, −3.99 (asymmetry 0.41) at Pd2 and +11.3 (asymmetry 0.21) at Pd3. That isn't given as a value, since it's what is left of large parts that cancel, on which our codes have disagreed.", "By Löwdin's projections, As1's p orbital along the axis of Vzz holds 1.00 electrons, and the two across it 1.24 each on average; As2's p orbital along the axis of Vzz holds 1.01 electrons, and the two across it 1.24 each on average; As3's p orbital along the axis of Vzz holds 1.01 electrons, and the two across it 1.23 each on average. These counts move charge from anions to cations, so they compare only between sites with like neighbours, and to about 0.03 electron. In our tests such counts followed large changes of a gradient, but not always those of about 10%.", "At Sr, a coarser mesh of k-points may change the gradient by up to a quarter, or by 0.04 × 10²¹ V/m² where it is small.", "The remaining notes are on the crystal's structure and ground state.", "The ground state's bands, in r²SCAN, touch or overlap only slightly, and that functional can close a real gap."]}, "run_times": {"this_property": ["r²SCAN single point with electric field gradients, 2 runs (22 atoms): 51 s (192 k-points) and 3.2 min (486 k-points) on 16 vCPUs (Intel Xeon).", "r²SCAN single point (22 atoms, 192 k-points): 82 s on 16 vCPUs (Intel Xeon).", "Together these used 87 vCPU-minutes."]}}